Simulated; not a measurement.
{"formula": "LiTlCeBr6", "space_group": "P-31c", "property": "relaxed structure and formation energy", "method": {"name": "r²SCAN+rVV10", "program": "our DFT code", "known_error": "On compounds with a large volume per atom in our tests, it missed measured formation enthalpies by 0.06 eV per atom and volumes by 1.7% on average. Its competing phases and elements may have used any of our builds. Put on one zero, their energies agreed within 0.13 meV per atom in nine of ten, but about one magnetic run in fifty ended in another state."}, "notes": ["A learned potential took the relaxation's first steps, and DFT finished it. No distortion of lower symmetry was looked for, except any that an order of spins or orbitals brings, so the crystal may be unstable against one.", "The values with spin–orbit coupling rest on a further run, with no atom moved. All the others leave it out. In our tests on six compounds, our DFT code and VASP differed by 0.01 eV per atom on average in the coupling's effect on the formation energy.", "The hull is built from a list of measured and predicted phases of these elements, in the same method. Most of those were relaxed by a learned potential and then loosely by DFT, which in a few left the potential's cell as it was.", "Without spin–orbit coupling, which lowers free atoms of Tl, Pb, Bi and Po, the cohesive energy is too high.", "The formation energy is relative to bcc Li, hcp Tl, fcc Ce and solid Br₂.", "Our list of phases has no other structure of this formula, so none was compared.", "r²SCAN leaves the 4f electron of trivalent Ce at the Fermi level, which can make an insulator a metal. A partly filled 4f shell has several states in r²SCAN, and a calculation can end in one that is up to 0.1 eV per atom above the lowest.", "Without spin–orbit coupling, the gap in r²SCAN+rVV10 of a halide of Tl or Pb is typically about 10% too narrow."], "caution": "Some of these results are doubtful; see the notes after them.", "structure": {"cell": {"a": 7.121, "c": 13.787}, "sites": [["Li", "2c", "1/3", "2/3", 0.25], ["Tl", "2b", 0, 0, 0], ["Ce", "2d", "2/3", "1/3", 0.25], ["Br", "12i", 0.0056, 0.3734, 0.134]], "relaxed_in": "r²SCAN+rVV10", "before_relaxation": {"source": "a calculated one from the Alexandria database", "space_group": "P-31c", "cell": {"a": 7.222, "c": 14.534}, "sites": [["Li", "2c", "1/3", "2/3", 0.25], ["Tl", "2b", 0, 0, 0], ["Ce", "2d", "2/3", "1/3", 0.25], ["Br", "12i", 0.002, 0.3681, 0.1399]]}}, "values": {"formation_energy_eV_per_atom": -1.565, "energy_above_hull_meV_per_atom": 34, "cohesive_energy_eV_per_atom": 3.48, "band_gap_eV": 0.71, "gap_is_direct": true, "least_direct_gap_eV": 0.71, "density_g_per_cm3": 4.56, "volume_Å3_per_atom": 33.63, "magnetic_order": "none", "formation_energy_with_spin_orbit_eV_per_atom": -1.547, "band_gap_with_spin_orbit_eV": 0.64, "least_direct_gap_with_spin_orbit_eV": 0.64, "dimensions_of_bonding": 3, "is_polar": false, "nearest_neighbours_Å": {"Li–Br": 2.74, "Ce–Br": 2.79, "Tl–Br": 3.22}, "neighbours": {"Li": "6 Br at 2.74 Å [LiBr₆ octahedron, angles 85 to 97°]", "Tl": "6 Br at 3.22 Å [TlBr₆ octahedron]", "Ce": "6 Br at 2.79 Å [CeBr₆ octahedron, angles 83 to 97°]", "Br": "1 Li at 2.74 Å, 1 Ce at 2.79 Å and 1 Tl at 3.22 Å"}, "lowest_mixture_of_other_formulas": [{"formula": "CeBr3", "space_group": "P6_3/m", "share_of_atoms": 0.333, "formation_energy_eV_per_atom": -2.185, "structure_is_from": "the Materials Project"}, {"formula": "LiBr", "space_group": "Fm-3m", "share_of_atoms": 0.222, "formation_energy_eV_per_atom": -1.736, "structure_is_from": "the Materials Project"}, {"formula": "TlBr3", "space_group": "C2/m", "share_of_atoms": 0.222, "formation_energy_eV_per_atom": -0.577, "structure_is_by_analogy": true}, {"formula": "Tl2CeBr5", "space_group": "Pnma", "share_of_atoms": 0.222, "formation_energy_eV_per_atom": -1.604, "structure_is_from": "Alexandria"}], "energy_above_that_mixture_meV_per_atom": 34}, "notes_on_the_results": {"notes": ["Through its 6 Br, Li shares edges with 3 Ce, and corners with 6 Tl. Through its 6 Br, Tl shares corners with 6 Li and 6 Ce. Through its 6 Br, Ce shares edges with 3 Li, and corners with 6 Tl.", "No moments survive from a start with parallel spins.", "The band gap is direct, at Γ.", "Its Ce comes out tetravalent, with no moment, which is doubtful in a compound without N, O, F or Cl: in our tests Ce was trivalent in all 30 such compounds that had a gap and a measured structure, though most of their formulas ask for that. So the real crystal, if it exists, may have moments on Ce, and then a narrower gap or none, whatever the method's usual error."]}, "run_times": {"relaxation_and_ground_state": ["The learned potential PET-MAD, first guess at the structure, which DFT may not use (18 atoms): 13 s on 4 vCPUs (AMD EPYC).", "Our DFT code, r²SCAN+rVV10 single point, 2 runs (18 atoms): 8 s (32 k-points, spin-polarised) and 12 s (96 k-points) on 16 vCPUs.", "Our DFT code, r²SCAN+rVV10 single point (18 atoms, 32 k-points): 20 s on 4 vCPUs (Intel Xeon).", "Our DFT code, r²SCAN+rVV10 relaxation, 2 runs (18 atoms): 13 s (75 k-points, 2 steps) and 15 s (32 k-points, 7 steps) on 16 vCPUs (Intel Xeon).", "Our DFT code, r²SCAN+rVV10 single point with band energies, 2 runs (18 atoms, 48 k-points): 8 s (bands at 9 k-points) and 15 s (bands at 35 k-points) on 16 vCPUs (Intel Xeon).", "Our DFT code, r²SCAN+rVV10+SOC single point with band energies (18 atoms, 32 k-points, bands at 6 k-points): 13 s on 16 vCPUs (Intel Xeon).", "Together these used 25 vCPU-minutes."]}}